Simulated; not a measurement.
{"formula": "Ho2ReB6", "space_group": "Pbam", "property": "Bader charges", "method": {"name": "r²SCAN, with Bader's analysis of the density", "program": "our DFT code", "known_error": "In our tests on ten compounds of lanthanides with 4f in the core, our DFT code's charge on the lanthanide was 0.03 to 0.08 e higher than VASP's, and no other element's differed by more."}, "notes": ["Sites are numbered by element in the order of the structure's list, and are given only where an element's atoms differ by 0.05 e or more.", "A Bader charge is not an oxidation state: in a salt it's usually smaller, and in an alloy it also counts how the atoms share the space.", "Our own script averages the atoms' charges, and gives any maximum of the density on a bond between two like atoms of a non-metal or metalloid to those atoms.", "Electrons between the atoms, as in an electride, count as an atom's unless the density has a maximum there.", "The values leave out spin–orbit coupling.", "The remaining notes are on the crystal's structure and ground state.", "Ho is calculated as trivalent, with its 4f electrons held in the core, so their moment and levels are left out. Its PAW file is pslibrary's, regenerated with an added f projector that was set by agreement with VASP.", "The ground state's values with spin–orbit coupling are our DFT code's without it, plus the changes that VASP finds in r²SCAN, since our DFT code can't add it with our PAW files that hold 4f electrons in the core."], "structure": {"cell": {"a": 9.133, "b": 11.5, "c": 3.661}, "sites": [["Ho", "4g", 0.0574, 0.1303, 0], ["Ho", "4g", 0.1765, 0.414, 0], ["Re", "4g", 0.1383, 0.6792, 0], ["B", "4h", 0.0179, 0.2882, 0.5], ["B", "4h", 0.0531, 0.5671, 0.5], ["B", "4h", 0.1, 0.972, 0.5], ["B", "4h", 0.1306, 0.8144, 0.5], ["B", "4h", 0.2084, 0.2349, 0.5], ["B", "4h", 0.2489, 0.5815, 0.5]], "relaxed_in": "r²SCAN", "starting_structure": "a calculated one from the Materials Project"}, "values": {"mean_charges_e": {"Ho": 1.63, "Re": 0.24, "B": -0.58}, "charges_of_unlike_sites_e": {"Ho1": 1.54, "Ho2": 1.72, "B1": -0.57, "B2": -0.52, "B3": -0.72, "B4": -0.54, "B5": -0.57, "B6": -0.57}, "mean_basin_volumes_Å3": {"Ho": 13.2, "Re": 15.3, "B": 9.1}}, "ground_state": {"method": "r²SCAN", "program": "our DFT code", "energy_above_hull_meV_per_atom": 0, "magnetic_order_without_4f_moments": "none"}, "run_times": {"this_property": ["Our DFT code, r²SCAN single point with Bader charges (36 atoms, 240 k-points): 42 s on 16 vCPUs (AMD EPYC)."]}}